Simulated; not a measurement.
{"formula": "In3VO7", "space_group": "Cmcm", "property": "elastic stiffness", "method": {"name": "r²SCAN, from the stresses under strains of about 1% with the atoms relaxed, at 0 K", "program": "dft", "known_error": "In our tests of r²SCAN on semiconductors and insulators without moments, the bulk modulus was typically 6% from the measured one (167 crystals), and the shear modulus 4%, mostly too high (57)."}, "notes": ["The constants are the independent ones, in Voigt's notation, with x along a and y in the plane of a and b.", "The first three moduli are a polycrystal's, as Hill's means of Reuss's and Voigt's bounds, and they give the sound speeds and the Debye temperature. The hydrostatic bulk modulus is a single crystal's, in the limit of zero pressure. The minimum conductivity is Cahill's estimate of what vibrations alone would carry in the same solid fully disordered, at high temperature, and isn't the crystal's.", "An elastically stable crystal can still have unstable vibrations.", "The remaining notes are on the crystal's structure and ground state.", "The gap in r²SCAN is typically 20 to 30% too narrow, by our tests."], "caution": "Some of these results are doubtful; see the notes after them.", "values": {"bulk_modulus_GPa": 169, "shear_modulus_GPa": 68.8, "young_modulus_GPa": 182, "poisson_ratio": 0.32, "elastically_stable": true, "elastic_constants_GPa": {"C11": 296, "C12": 89.8, "C13": 134, "C22": 202, "C23": 112, "C33": 445, "C44": 93.9, "C55": 80.5, "C66": 23.9}, "density_g_per_cm3": 6.4, "hydrostatic_bulk_modulus_GPa": 158, "bulk_modulus_bounds_GPa": [158, 179], "shear_modulus_bounds_GPa": [57.4, 80.2], "universal_anisotropy_index": 2.1, "bulk_over_shear_modulus": 2.45, "young_moduli_along_x_y_z_GPa": [238, 162, 356], "linear_compressibilities_along_x_y_z_per_TPa": [1.93, 3.67, 0.74], "longitudinal_sound_speed_km_per_s": 6.38, "transverse_sound_speed_km_per_s": 3.28, "mean_sound_speed_km_per_s": 3.67, "debye_temperature_K": 478, "minimum_lattice_thermal_conductivity_W_per_m_K": 1.4}, "structure": {"cell": {"a": 10.263, "b": 7.384, "c": 6.953}, "sites": [["In", "4c", 0, 0.4403, 0.25], ["In", "8d", 0.25, 0.25, 0], ["V", "4c", 0, 0.9779, 0.25], ["O", "4a", 0, 0, 0], ["O", "8e", 0.3652, 0, 0], ["O", "8g", 0.1268, 0.1952, 0.25], ["O", "8g", 0.1326, 0.8257, 0.25]], "relaxed_in": "r²SCAN", "starting_structure": "a calculated one from the Alexandria database"}, "ground_state": {"method": "r²SCAN", "program": "dft", "energy_above_hull_meV_per_atom": 66, "magnetic_order": "none"}, "notes_on_the_results": {"notes": ["The crystal is so anisotropic that its polycrystal's shear modulus, and what follows from that, is only a rough guide."]}, "run_times": {"this_property": ["r²SCAN relaxation in a fixed cell for the elastic constants, 7 runs (22 atoms, 72 k-points): from 17 s (1 step) to 99 s (6 steps) on 4 vCPUs, summing to 6.1 min."]}}